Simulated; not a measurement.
{"formula": "C13H16N2O6", "space_group": "P-1", "property": "Bader charges", "method": {"name": "r²SCAN+rVV10, with Bader's analysis of the density", "program": "our DFT code", "known_error": "In our tests on over 100 crystals, our DFT code's and VASP's mean charges of an element differed by 0.01 e in the median, and by about 0.3 e at most, in perchlorates, where our DFT code's match a calculation with all the electrons."}, "notes": ["Sites are numbered by element in the order of the structure's list, and are given only where an element's atoms differ by 0.05 e or more.", "A Bader charge is not an oxidation state: in a salt it's usually smaller, and in an alloy it also counts how the atoms share the space.", "Our own script averages the atoms' charges, and gives any maximum of the density on a bond between two like atoms of a non-metal or metalloid to those atoms.", "The remaining notes are on the crystal's structure and ground state.", "In a crystal of molecules, the gap in r²SCAN+rVV10 was typically 35 to 45% narrower than by G₀W₀ in our tests."], "values": {"mean_charges_e": {"C": 0.49, "H": 0.05, "O": -1.01, "N": -0.57}, "charges_of_unlike_sites_e": {"C1": 0.4, "C2": 1.68, "C3": 0.03, "C4": 0.64, "C5": 0.39, "C6": 0.42, "C7": -0.01, "C8": 0.05, "C9": 0.64, "C10": 0.0, "C11": 0.42, "C12": 0.0, "C13": 1.67, "H1": 0.1, "H2": 0.06, "H3": 0.04, "H4": 0.09, "H5": 0.08, "H6": 0.09, "H7": 0.02, "H8": 0.06, "H9": 0.06, "H10": 0.05, "H11": 0.01, "H12": 0.04, "H13": 0.04, "H14": 0.04, "H15": 0.04, "H16": 0.04, "O1": -0.68, "O2": -1.22, "O3": -1.14, "O4": -0.67, "O5": -1.21, "O6": -1.15}, "mean_basin_volumes_Å3": {"C": 7.6, "H": 6.3, "O": 15.0, "N": 14.6}}, "structure": {"cell": {"a": 8.209, "b": 8.845, "c": 10.775, "alpha": 69.28, "beta": 79.95, "gamma": 63.43}, "sites": [["C", "2i", 0.0351, 0.1415, 0.1122], ["C", "2i", 0.0302, 0.764, 0.4588], ["C", "2i", 0.0252, 0.272, 0.2838], ["C", "2i", 0.0731, 0.7648, 0.5861], ["C", "2i", 0.0918, 0.7414, 0.8041], ["C", "2i", 0.1826, 0.2593, 0.6467], ["C", "2i", 0.2183, 0.1232, 0.2814], ["C", "2i", 0.2304, 0.085, 0.1508], ["C", "2i", 0.2837, 0.2065, 0.0317], ["C", "2i", 0.3486, 0.298, 0.6101], ["C", "2i", 0.3599, 0.6325, 0.112], ["C", "2i", 0.3796, 0.4792, 0.2364], ["C", "2i", 0.4609, 0.2167, 0.0156], ["H", "2i", 0.0021, 0.9651, 0.8808], ["H", "2i", 0.0248, 0.4038, 0.2501], ["H", "2i", 0.0723, 0.3557, 0.6885], ["H", "2i", 0.1862, 0.6128, 0.8656], ["H", "2i", 0.2327, 0.0034, 0.364], ["H", "2i", 0.213, 0.1266, 0.717], ["H", "2i", 0.2487, 0.4711, 0.2631], ["H", "2i", 0.3214, 0.9462, 0.1612], ["H", "2i", 0.2516, 0.7569, 0.1218], ["H", "2i", 0.3252, 0.1606, 0.2885], ["H", "2i", 0.3167, 0.4312, 0.5399], ["H", "2i", 0.3338, 0.612, 0.0247], ["H", "2i", 0.4005, 0.2904, 0.6998], ["H", "2i", 0.4186, 0.5004, 0.3184], ["H", "2i", 0.4556, 0.2022, 0.566], ["H", "2i", 0.4819, 0.3534, 0.2244], ["O", "2i", 0.022, 0.2515, 0.9725], ["O", "2i", 0.1149, 0.7905, 0.3553], ["O", "2i", 0.1172, 0.2685, 0.5257], ["O", "2i", 0.2025, 0.8252, 0.7109], ["O", "2i", 0.4141, 0.8893, 0.9095], ["O", "2i", 0.4678, 0.3509, 0.9107], ["N", "2i", 0.168, 0.2951, 0.9378], ["N", "2i", 0.1914, 0.8225, 0.5865]], "relaxed_in": "r²SCAN+rVV10", "starting_structure": "a measured one from the Crystallography Open Database"}, "ground_state": {"method": "r²SCAN+rVV10", "program": "our DFT code", "energy_above_hull_meV_per_atom": 311, "magnetic_order": "none"}, "notes_on_the_results": {"notes": ["The basins leave out 3% of the cell, where the density is under 0.001 electrons per bohr³.", "The remaining notes are on the crystal's structure and ground state.", "Its volume ends 9% smaller than in the measured structure from which it began. The calculation leaves out thermal and zero-point expansion."]}, "run_times": {"this_property": ["Our DFT code, r²SCAN+rVV10 single point with Bader charges (74 atoms, 75 k-points): 67 s on 16 vCPUs (Intel Xeon)."]}}